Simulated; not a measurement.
{"defect": "interstitial O", "place": "0.4 Å into the amorphous SiO₂ from interface 2, 4H-SiC(11-20) under SiO₂", "stack": "SiO₂ on 4H-SiC(11-20)", "series": ["interstitial O in a stack of SiO₂ on 4H-SiC(11-20), by its depth at interface 2, 4H-SiC(11-20) under SiO₂"], "model": "The clean cell has 247 atoms and is 10.7 × 10.1 Å in the plane. It repeats 15 Å of 4H-SiC and 11 Å of amorphous SiO₂, with no vacuum. In the plane the 4H-SiC has r²SCAN's lattice constant (a = 3.078 Å). The film is one small, fully bonded network of about 2.2 g/cm³, which stands in for the glass. Interface 1 has seven Si–O, four C–Si and three C–O bonds to the film. Interface 2 has seven Si–O, five C–Si and two C–O bonds to the film. The cell is one of 48 networks that were annealed by switching bonds under a model of springs, with four H atoms on chosen sorts of site. The learned potential PET-MAD relaxed the lowest, and r²SCAN chose among eight for a low energy, a clean gap, a small field in the channel and a usual density. The cell was aged until 47 anneals and pushes with PET-MAD proposed nothing that r²SCAN put 0.01 eV lower. r²SCAN then relaxed its atoms and its period. A real interface has many local structures, and this is only one.", "method": "Plane-wave PAW DFT in our DFT code, with waves that fade out about a cutoff of 510 eV and end at 561, the one k-point (¼, ¼, ¼) and 0.01 eV of Gaussian smearing. The meta-GGA r²SCAN and the screened hybrid HSE06 each relaxed all the atoms, at a fixed lattice. The learned potential PET-MAD, which knows no charge, relaxed 76 starts near this site and proposed 25 forms. Rough neutral single points, and then the relaxed states' orbitals, suggested which charges could be stable with the Fermi level between about -1.6 and 4.7 eV on HSE06's scale below. No charge past ±4 was tried, nor past ±2 in a cell that differs from the clean one only by an O atom or an added H. r²SCAN relaxed the likeliest forms, and some that were built by rule, with the charge +2, +1, 0, −1 or −2. In each charge that it held, it also relaxed any new form among the lowest two that another learned potential found from those forms and 32 or more distortions. That search had two rounds, whose starts and forms are counted together, repeats included. The second had more and other distortions, and handed up to twice as many forms to r²SCAN. HSE06 relaxed the lowest of them and further starts, with the charge +1, 0, −1 or −2. Each charge's lowest state was then solved again, in every functional, with a free spin and a search for lower electronic states. A charge counts only if it stays at the defect. Its periodic images are removed by this study's own solution of Komsa and Pasquarello's model, with a Gaussian charge and a fitted dipole between layers of calculated permittivity, lined up at the far atoms. As a check, HSE06 relaxed each state again in a cell of twice the area, without that search. A layer's band edges are calculated apart, in the same functional on a k-mesh, and lined up by the potential at its inner atoms. They are the bulk material's, and lack a thin layer's confinement, though a monolayer's are those of the lone sheet. A crystal's have r²SCAN's shift from spin–orbit coupling, which nothing else has, and a glass's lie in the tails of its bands. No energy has vibrations or temperature.", "known_errors": "Against 10 measured levels of dangling bonds at Si and SiC under SiO₂, HSE06 was 0.58 eV off on average (28% of the gap). That failed our check, as it did no better between like cases than predicting no change. On Si its +1/0 levels were on average 0.31 eV too low (28%), and its 0/−1 levels 0.13 eV too high (12%). On SiC those of a C adatom over a second-layer C, which may not be the measured centre, were 2.01 eV too high (62%). On the hollow site, which was tried afterwards, its +1/0 level was 0.43 eV too low (13%), and its 0/−1 level 0.92 eV too high (28%). Against 46 measured levels of main-group defects in bulk crystals, placed in the middle of such stacks' channels, HSE06 gave a value for 43, and was 0.13 eV off on average (7% of the gap). That missed our marks, but beat predicting no change between like cases. Against 24 measured levels of transition metals placed likewise, HSE06 was 0.18 eV off on average (13% of the gap). That passed our check. Against 9 measured levels in insulators, which are less surely assigned, HSE06 gave a value for 7, and was 0.54 eV off on average (8% of the insulator's calculated gap), mostly too low. That missed our marks, but beat predicting no change between like cases. Against 36 measured valence offsets at insulators, HSE06 was 0.73 eV off on average (36% of their size), mostly too low. That missed our marks, but beat predicting no change between like cases. HSE06's isotropic hyperfine couplings were a median of 22% from 9 measured ones. That missed our marks, but beat predicting no change between like cases. A 4×4 k-mesh moved r²SCAN's formation energies of seven defects by up to 0.03 eV (about 1%) in a stack on Si that is 12 Å wide, and a Si vacancy's by 0.18 eV (about 5%) in one of 11 Å. The search for forms had one round unless the method says two, and it can miss a lower one, above all in a glass. After one round, a harder search put some charge over 0.1 eV lower in r²SCAN in 18 of 70 random defects, by 0.55 eV on average (19% of those formation energies) and up to 1.3. After two, a third round did so in 8 of 50 others, by 0.47 eV on average (23% of those formation energies) and up to 1.0. A state with fewer than two unpaired electrons had our DFT code's light search for lower electronic states, and its standard one lowered none of 180 such states. In 139 defects, VASP's r²SCAN levels on the same structures differed by 0.02 eV on average (0.8% of the first layer's HSE06 gap).", "notes": ["In HSE06's charge −1 and −2 the defect's rebonding has left C22 short of a bond, about 5 Å away and 2.4 Å into the 4H-SiC from interface 2, 4H-SiC(11-20) under SiO₂. In charge −1 an unpaired electron is centred there. A carrier on such an atom counts as staying at the defect, but the place given and the model of the images don't follow it there. ", "The defect may have further levels in its own layer's wider gap, since a charge whose orbital lies in the bands of 4H-SiC can't be kept on it here.", "In charge −1 it lies 1.4 Å into the amorphous SiO₂ from interface 2, 4H-SiC(11-20) under SiO₂."], "conventions": "Edges, levels and orbitals count from each functional's own valence edge of 4H-SiC, where that layer comes nearest to the defect. A formation energy has the Fermi level there, and exchanges atoms with O₂ molecules. Atoms keep their numbers in the clean stack. The near atoms' places count from the defect's centre, with z across the layers. Each is at its periodic image nearest that, so a bond may cross the cell's edge. An IAO charge is an atom's charge in our DFT code's intrinsic atomic orbitals. A distortion includes any shift of whole layers against each other, which so small a cell can exaggerate.", "band_edges_eV": {"HSE06": {"4H-SiC": {"valence": 0.0, "conduction": 3.13}, "amorphous SiO₂": {"valence": -2.11, "conduction": 5.36}}, "HISS": {"4H-SiC": {"valence": 0.0, "conduction": 3.67}, "amorphous SiO₂": {"valence": -2.44, "conduction": 6.11}}, "TASK": {"4H-SiC": {"valence": 0.0, "conduction": 2.96}, "amorphous SiO₂": {"valence": -1.93, "conduction": 6.56}}, "r²SCAN": {"4H-SiC": {"valence": 0.0, "conduction": 2.6}, "amorphous SiO₂": {"valence": -1.69, "conduction": 4.67}}, "G₀W₀ from HSE06, in the bulk crystal, on HSE06's scale, with no like correction to the defect's levels": {"known_error": "G₀W₀'s edges aren't shown to be better than the hybrids'. It has no vertex terms or vibrations, its gap of Si is 1.41 eV, or 26% over the 1.12 measured at room temperature, and a start from r²SCAN made seven crystals' gaps 6 to 15% narrower.", "4H-SiC": {"valence": -0.68, "conduction": 3.01}}}, "lowest held charges as the Fermi level rises through the gap of 4H-SiC": {"HSE06": ["0", "−1", "−2"], "HISS": ["0", "−1", "−2"], "TASK": ["0", "−1", "−2"], "r²SCAN": ["0", "−1", "−2"]}, "charge_transition_levels": [{"charges": "0/−1", "eV": {"HSE06": 1.81, "HISS": 2.01, "TASK": 1.15, "r²SCAN": 1.2}, "against 4H-SiC": {"in the gap": ["HSE06", "HISS", "TASK", "r²SCAN"]}, "in_HSE06": {"both_charges_can_be_the_lowest": true, "mass_weighted_distortion_angstrom_root_u": 8.9, "note": "The two charges differ in their bonds, so the distortion and any relaxation energy include that rebonding, which may have a barrier.", "from the edges of 4H-SiC, eV": {"over_valence": 1.81, "under_conduction": 1.33}, "from the edges of amorphous SiO₂, eV": {"over_valence": 3.92, "under_conduction": 3.55}, "at the fixed atoms of charge −1": {"vertical_level_eV": 0.18, "relaxation_energy_eV": 1.63}, "eV in a cell of twice the area": 1.76}}, {"charges": "−1/−2", "eV": {"HSE06": 1.94, "HISS": 2.44, "TASK": 1.57, "r²SCAN": 1.59}, "against 4H-SiC": {"in the gap": ["HSE06", "HISS", "TASK", "r²SCAN"]}, "in_HSE06": {"both_charges_can_be_the_lowest": true, "mass_weighted_distortion_angstrom_root_u": 2.4, "from the edges of 4H-SiC, eV": {"over_valence": 1.94, "under_conduction": 1.19}, "from the edges of amorphous SiO₂, eV": {"over_valence": 4.06, "under_conduction": 3.42}, "at the fixed atoms of charge −1": {"vertical_level_eV": 2.49}, "eV in a cell of twice the area": 1.98}}], "U = E(q+1) + E(q−1) − 2E(q), in eV, by q": {"−1": {"HSE06": 0.14, "HISS": 0.43, "TASK": 0.41, "r²SCAN": 0.39}}, "charge_states": [{"charge": "0", "formation_energy_eV": {"HSE06": 0.73, "HISS": 0.63, "r²SCAN": 0.52}, "in_HSE06": {"net_spin_moment_mu_B": 0, "atoms": [{"atom": "O248", "bonds_angstrom": {"C10": 1.447, "Si180": 1.65, "Si3": 2.007}, "bond_angles_degrees": [61.8, 124.2, 169.7], "iao_charge": -0.66}, {"atom": "C10", "bonds_angstrom": {"O248": 1.447, "Si3": 1.838, "Si9": 1.852, "Si23": 1.859}, "bond_angles_degrees": [74.2, 113.6, 113.8, 114.4, 116.4, 118.8], "iao_charge": -0.66, "iao_charge_in_the_clean_stack": -1.16}, {"atom": "Si180", "bonds_angstrom": {"O239": 1.631, "O248": 1.65, "O200": 1.686, "O226": 1.739, "O232": 2.004}, "iao_charge": 1.76, "iao_charge_in_the_clean_stack": 1.65}], "new_bonds_angstrom": {"Si3–O248": 2.01, "C10–O248": 1.45, "Si180–O232": 2.0, "Si180–O248": 1.65}, "broken_bonds_angstrom": {"C10–Si180": 2.74}, "largest_move_of_a_host_atom_angstrom": {"within 5 Å": 0.79, "beyond": 0.21}, "included_correction_for_periodic_images_eV": -0.02, "near_atoms_angstrom": {"O248": [0.0, 0.0, 0.0], "C10": [0.03, -0.69, 1.27], "Si180": [1.33, 0.31, -0.92], "Si3": [-1.67, -0.02, 1.11], "O226": [1.13, 1.96, -0.42], "O200": [1.18, -1.22, -1.6], "O222": [-2.43, -0.71, -0.17], "Si13": [0.25, 2.43, 0.94], "C4": [-1.59, 1.87, 1.02], "O239": [2.75, -0.06, -0.2], "Si9": [0.15, -2.53, 1.12], "Si23": [1.07, 0.01, 2.64], "H164": [-0.59, -2.92, -0.08], "O232": [1.49, 1.08, -2.77], "C24": [1.11, 1.89, 2.54], "Si166": [2.07, -2.48, -1.07], "O221": [-2.23, 2.06, -1.84]}}, "change of HSE06's formation energy in a cell of twice the area, eV": 0.0, "higher_forms_without_the_electronic_search": {"r²SCAN": [{"eV_higher": 0.68, "net_spin_moment_mu_B": 0, "new_bonds_angstrom": {"Si3–O248": 1.61, "Si180–O232": 1.91, "Si180–O248": 1.65}, "broken_bonds_angstrom": {"Si3–C22": 2.66, "C10–Si180": 3.29}}, {"eV_higher": 0.88, "net_spin_moment_mu_B": 0, "new_bonds_angstrom": {"Si180–O248": 1.66, "O226–O248": 1.47}, "broken_bonds_angstrom": {"Si180–O226": 2.31}}, {"eV_higher": 1.02, "net_spin_moment_mu_B": 0, "new_bonds_angstrom": {"Si3–O248": 1.62, "Si180–O248": 1.68}, "broken_bonds_angstrom": {"Si3–C22": 2.98}}, {"eV_higher": 1.88, "net_spin_moment_mu_B": 0, "new_bonds_angstrom": {"Si180–O248": 1.72, "O200–O248": 1.49}}]}}, {"charge": "−1", "formation_energy_eV": {"HSE06": 2.54, "HISS": 2.65, "r²SCAN": 1.72}, "in_HSE06": {"net_spin_moment_mu_B": 1, "atoms": [{"atom": "O248", "bonds_angstrom": {"Si3": 1.621, "Si180": 1.701}, "bond_angles_degrees": [94.4], "iao_charge": -0.94}, {"atom": "C22", "bonds_angstrom": {"Si21": 1.843, "Si17": 1.846, "Si35": 1.851}, "bond_angles_degrees": [114.9, 115.0, 116.9], "iao_charge": -0.84, "iao_charge_in_the_clean_stack": -1.08}, {"atom": "Si3", "bonds_angstrom": {"O248": 1.621, "O222": 1.621, "C10": 1.852, "C4": 1.878}, "bond_angles_degrees": [94.6, 103.7, 104.0, 112.0, 118.7, 118.9], "iao_charge": 1.44, "iao_charge_in_the_clean_stack": 1.29}], "new_bonds_angstrom": {"Si3–O248": 1.62, "Si180–O248": 1.7}, "broken_bonds_angstrom": {"Si3–C22": 2.95}, "largest_move_of_a_host_atom_angstrom": {"within 5 Å": 0.86, "beyond": 0.1}, "hirshfeld_spins": {"C22": 0.56}, "hyperfine_couplings_MHz": [{"atom": "C22", "isotope": "C-13", "isotropic": 95.6, "principal_values": [32.3, 32.3, 222.1]}, {"atom": "Si35", "isotope": "Si-29", "isotropic": 31.8, "principal_values": [30.6, 31.2, 33.6]}, {"atom": "Si17", "isotope": "Si-29", "isotropic": 31.0, "principal_values": [29.5, 30.7, 32.9]}, {"atom": "Si21", "isotope": "Si-29", "isotropic": 31.3, "principal_values": [30.2, 30.9, 32.8]}], "localised_orbitals": [{"eV": 2.67, "spin": "down", "filling": 0.0, "share_on_the_near_atoms": 0.75, "largest_shares": {"C22": 0.52}}], "included_correction_for_periodic_images_eV": 0.13, "near_atoms_angstrom": {"Si180": [1.03, 0.01, -0.44], "O248": [-0.5, 0.36, -1.07], "Si3": [-1.27, 0.15, 0.34], "C10": [0.18, -0.63, 1.18], "O226": [1.19, 1.75, -0.09], "O200": [1.04, -1.43, -1.32], "C4": [-1.58, 1.9, 0.94], "O222": [-2.55, -0.78, -0.05], "Si13": [0.26, 2.44, 1.06], "O239": [2.7, -0.21, -0.15], "Si9": [0.16, -2.48, 1.13], "Si23": [1.04, -0.01, 2.65], "H164": [-0.62, -2.96, -0.01], "C24": [1.09, 1.88, 2.65], "Si166": [2.09, -2.58, -0.97], "O232": [1.48, 1.16, -3.03], "O221": [-2.34, 2.19, -1.93], "C22": [-2.6, -0.78, 2.79], "Si21": [-2.48, -2.6, 2.55], "Si35": [-1.59, -0.04, 4.16], "Si17": [-4.31, -0.09, 2.63]}}, "change of HSE06's formation energy in a cell of twice the area, eV": -0.05, "higher_forms_without_the_electronic_search": {"r²SCAN": [{"eV_higher": 0.33, "net_spin_moment_mu_B": 1, "new_bonds_angstrom": {"Si166–O248": 1.61, "Si180–O248": 1.7}, "broken_bonds_angstrom": {"Si166–O200": 3.96}}, {"eV_higher": 0.68, "net_spin_moment_mu_B": 1, "new_bonds_angstrom": {"Si3–O248": 1.79, "Si180–O248": 1.69}}, {"eV_higher": 0.91, "net_spin_moment_mu_B": 1, "new_bonds_angstrom": {"Si3–O248": 1.87, "Si182–O248": 1.62}, "broken_bonds_angstrom": {"C4–Si182": 2.69}}]}}, {"charge": "−2", "formation_energy_eV": {"HSE06": 4.48, "HISS": 5.09, "r²SCAN": 3.31}, "in_HSE06": {"net_spin_moment_mu_B": 0, "atoms": [{"atom": "O248", "bonds_angstrom": {"Si180": 1.675, "Si3": 1.693}, "bond_angles_degrees": [97.6], "iao_charge": -0.98}, {"atom": "Si3", "bonds_angstrom": {"O222": 1.645, "O248": 1.693, "C10": 1.868, "C4": 1.903}, "bond_angles_degrees": [88.2, 92.7, 94.8, 112.8, 121.1, 125.7], "iao_charge": 1.39, "iao_charge_in_the_clean_stack": 1.29}, {"atom": "C22", "bonds_angstrom": {"Si17": 1.831, "Si21": 1.834, "Si35": 1.836}, "bond_angles_degrees": [109.1, 109.6, 111.0], "iao_charge": -1.13, "iao_charge_in_the_clean_stack": -1.08}], "new_bonds_angstrom": {"Si3–O248": 1.69, "Si180–O248": 1.67}, "broken_bonds_angstrom": {"Si3–C22": 2.43}, "largest_move_of_a_host_atom_angstrom": {"within 5 Å": 0.59, "beyond": 0.1}, "localised_orbitals": [{"eV": 0.74, "spin": "both", "filling": 1.0, "share_on_the_near_atoms": 0.62, "largest_shares": {"O248": 0.35, "O226": 0.06, "C4": 0.05}}], "included_correction_for_periodic_images_eV": 0.37, "near_atoms_angstrom": {"Si180": [0.97, 0.01, -0.39], "O248": [-0.59, 0.34, -0.91], "C10": [0.22, -0.65, 1.22], "Si3": [-1.38, 0.07, 0.57], "O226": [1.18, 1.76, -0.09], "O200": [1.02, -1.4, -1.34], "Si13": [0.25, 2.43, 1.06], "C4": [-1.58, 1.92, 0.98], "O239": [2.68, -0.22, -0.14], "O222": [-2.59, -0.77, -0.15], "Si9": [0.18, -2.48, 1.15], "Si23": [1.06, -0.02, 2.67], "H164": [-0.61, -2.95, 0.0], "Si166": [2.07, -2.55, -0.96], "C24": [1.1, 1.88, 2.65], "O232": [1.47, 1.17, -3.03], "C22": [-2.49, -0.68, 2.59], "O221": [-2.34, 2.2, -1.93], "Si21": [-2.47, -2.51, 2.53], "Si35": [-1.62, -0.05, 4.08], "Si17": [-4.23, -0.1, 2.62]}}, "change of HSE06's formation energy in a cell of twice the area, eV": -0.02, "higher_forms_without_the_electronic_search": {"r²SCAN": [{"eV_higher": 0.34, "net_spin_moment_mu_B": 0, "new_bonds_angstrom": {"Si180–O248": 1.62, "Si190–O248": 1.71}}, {"eV_higher": 1.35, "net_spin_moment_mu_B": 0, "new_bonds_angstrom": {"Si3–O248": 1.71, "Si182–O248": 1.71}}]}}], "to_add_to_HSE06's_formation_energies_eV": {"with O from amorphous SiO₂ that is in equilibrium with the element Si": 4.29}, "charges_tried_and_not_held": {"HSE06": {"+1": "a hole lay in the stack's own filled states, wholly or in part"}, "r²SCAN": {"+2": "a hole lay in the stack's own filled states, wholly or in part", "+1": "a hole lay in the stack's own filled states, wholly or in part"}}, "agreement_of_the_functionals": {"formation_energies_of_one_sign": "3 of 3"}, "run_times": ["r²SCAN relaxation in our DFT code, 23 runs (247 to 248 atoms): 31 to 784 s each on 16 vCPUs (AMD EPYC, Intel Xeon, Intel Xeon 6975P-C).", "search of the defect's forms with the learned potential PET-MAD, 2 runs (248 atoms): 514 to 658 s each on 16 vCPUs (AMD EPYC).", "r²SCAN single point with a search for lower states in our DFT code, 5 runs (247 to 248 atoms): 74 to 144 s each on 16 vCPUs (AMD EPYC, Intel Xeon).", "r²SCAN rough single points on the proposed forms in our DFT code, 7 runs (248 atoms): 17 to 160 s each on 16 vCPUs (AMD EPYC, Intel Xeon).", "relaxations with a learned potential, and not DFT, 6 runs (248 atoms): 4 to 17 s each on one shared H100.", "HSE06 relaxation in our DFT code, 5 runs (247 to 248 atoms): 141 to 2,604 s each on 16 vCPUs (AMD EPYC, Intel Xeon, Intel Xeon 6975P-C).", "HSE06 single point with a search for lower states in our DFT code (247 atoms): 29 s on one H200.", "HSE06 single point with a search for lower states in our DFT code, 5 runs (248 atoms): 26 to 51 s each on one H100.", "HISS single point with a search for lower states in our DFT code, 3 runs (248 atoms): 41 to 50 s each on one H100.", "HISS single point with a search for lower states in our DFT code (247 atoms): 47 s on one H200.", "TASK single point with a search for lower states in our DFT code, 3 runs (248 atoms): 10 to 16 s each on one H100.", "TASK single point with a search for lower states in our DFT code (247 atoms): 69 s on 16 vCPUs (AMD EPYC).", "r²SCAN relaxation in our DFT code (247 atoms): 11 s on one H100.", "HSE06 relaxation in our DFT code (494 atoms): 749 s on 32 vCPUs (AMD EPYC).", "HSE06 relaxation in our DFT code, 3 runs (495 atoms): 26 to 58 s each on one H100."]}